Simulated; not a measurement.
{"property": "XPS core-level shifts at a defect", "host": "β-Ga₂O₃", "formula": "Ga2O3", "space_group": "C2/m", "defect": "S on a site of O next to Zn on a site of Ga", "symbol": "S_O–Zn_Ga(+3)", "charge": 3, "series": ["Core-level shifts of S in β-Ga₂O₃", "Core-level shifts of Zn in β-Ga₂O₃", "Core-level shifts of the host's atoms around a guest on a site of O next to Zn on a site of Ga in β-Ga₂O₃"], "method": "Every value is calculated by DFT, and not measured, in the plane-wave PAW program VASP 6.6.1. The cell has 170 sites, on a lattice from r²SCAN in our DFT code, with one mean-value k-point, a cutoff of 410 eV, a finer grid for the density than usual and the PAW files Ga_d_GW, O, S_GW and Zn. The start is the lowest state of this charge in an earlier search of many sites, shapes and spins, in r²SCAN and HSE06. Its relaxation is in the meta-GGA r²SCAN, as a closed shell. That state's bonds, charges and core levels are used to choose at most three atoms, within 5.5 Å of the defect. On that structure, r²SCAN, the screened hybrid HSE06 and the GGA PBEsol give each one's binding energy as the difference of two total energies (ΔSCF), without and with a whole core hole. Its electron leaves the cell, the valence electrons relax, and the atoms and the other core electrons are held. The hole has no spin, and there is no spin–orbit coupling. Such an energy holds a constant of the PAW file, so only its shift is given, from a reference in the same supercell. Our own code aligns each cell with the perfect one by its far atoms' core levels, and takes out the potential of a charged defect's images, as Kumagai and Oba's point charges (Phys. Rev. B 89, 195205) in the crystal's calculated static permittivity. Bader charges are from critic2, with the smooth valence density summed in the whole density's basins, so they can differ from all-electron ones. The warm-ups start from neutral atoms' density, which in a charged cell draws a harmless warning from VASP's mixer (BRMIX).", "definitions": "A positive shift is to a higher binding energy. It's that between two peaks of one sample, with one Fermi level, in the limit of few defects. A defect that moves the Fermi level also moves all the peaks together, which isn't counted. A charged defect's own potential is counted, with no screening by free carriers or by a nearby defect of the other sign. The initial-state part is from the Kohn–Sham core level in the ground state, and the screening part is the rest, which is negative where the electrons screen the hole better than at the reference. The final state is the one that an SCF with a closed shell reached, and there are no satellites, widths or intensities. Few atoms lie beside a dilute defect, so a shift doesn't show that its peak could be seen. A small v is a vacancy.", "lab_check": "This method missed its lab check, whose mark was a mean miss of 25%. On 36 shifts of a host's atom with one or two known bonds changed, r²SCAN's mean miss was 0.63 eV, or 56% of the measured shifts' mean size (59% in HSE06 and 52% in PBEsol). Of the 34 that were measured at 0.3 eV or more, it gave 33 the right sign and 1 almost no shift, but it gave the smaller shift of Si–H in silicon the wrong sign. All are lines of O, C, Si, Ge or As, so no metal's line was checked, and none was measured at a lone defect in a bulk crystal. They are of the same bond at a surface, at an interface or in a film, where its strain, screening and charge differ. Our shift was too large in 13 of the 14 where our defect was charged (mostly O–H), and too small in 15 of the 22 where it was neutral. On 6 shifts between two forms of a guest, mostly in heavily doped or implanted samples, r²SCAN's mean miss was 2.55 eV (89%), with every sign right. Most of that miss is from two shifts in SiO₂ between forms of opposite charge, which it made about 2.5 times too large.", "known_error": "In our tests in r²SCAN, a cell about twice as large moved 35 shifts at 16 charged defects by a mean 0.02 eV (1.5% of their mean size) and at most 0.08, and 12 shifts at 6 neutral ones by a mean 0.04 eV (6%) and at most 0.15, at a deep defect in silicon. A cutoff of 600 eV with harder PAW files for the light elements moved 20 shifts by a mean 0.01 eV (0.7%). Like atoms' core levels in the perfect cells differ by up to 0.04 eV, and mostly by under 0.01, so a shift of under 0.1 eV means little. Searching 61 defects again, with three times the random moves, found a lower state at 7 of their 183 stable charges (4%).", "notes": ["In our tests on a few gas molecules, the frozen core of this PAW file for S made S 2p shifts about 6% larger than all-electron ΔSCF's in PySCF."], "lines": [{"line": "S 2p", "atom": "S1", "which": "the defect's own S", "neighbours_in_r²SCAN": "2 O at 1.59 Å, 1 Zn at 2.31 Å and 1 Ga at 2.45 Å", "Bader_charge_in_r²SCAN_e": 1.25, "against": "the line of S_O(0) in the same crystal", "shift_eV": {"r²SCAN": 5.69, "HSE06": 5.85, "PBEsol": 5.31}, "agreement_between_methods": "The three methods agree on the sign. They span 0.54 eV, or 10% of their mean size.", "parts_in_r²SCAN_eV": {"initial_state": 5.42, "screening": 0.27}, "alignment_and_images_included_in_r²SCAN_eV": 0.84, "reference_sites_in_r²SCAN": [{"neighbours": "3 Ga at 2.18 to 2.28 Å", "Bader_charge_e": -0.97}]}, {"line": "Zn 2p", "atom": "Zn2", "which": "the defect's own Zn", "neighbours_in_r²SCAN": "4 O at 1.86 to 2.23 Å and 1 S at 2.31 Å", "Bader_charge_in_r²SCAN_e": 1.26, "against": "the line of Zn_Ga(-1) in the same crystal", "shift_eV": {"r²SCAN": 2.2, "HSE06": 2.26, "PBEsol": 2.18}, "agreement_between_methods": "The three methods agree on the sign. They span 0.08 eV, or 4% of their mean size.", "parts_in_r²SCAN_eV": {"initial_state": 2.84, "screening": -0.64}, "alignment_and_images_included_in_r²SCAN_eV": 1.24, "reference_sites_in_r²SCAN": [{"neighbours": "6 O at 2.00 to 2.21 Å", "Bader_charge_e": 1.38}]}, {"line": "O 1s", "atom": "O4", "which": "the O whose bonds the defect changes most, or one of several such, which is on or near a site of its own, 1.6 Å from the nearest part of the defect", "neighbours_in_r²SCAN": "1 S at 1.59 Å and 1 Ga at 1.93 Å", "Bader_charge_in_r²SCAN_e": -1.28, "against": "the line of O on the same kind of site in the perfect crystal", "shift_eV": {"r²SCAN": 2.93, "HSE06": 2.98, "PBEsol": 2.74}, "shift_from_the_mean_line_of_all_its_sites_eV": {"r²SCAN": 2.71, "HSE06": 2.75, "PBEsol": 2.52}, "agreement_between_methods": "The three methods agree on the sign. They span 0.24 eV, or 8% of their mean size.", "parts_in_r²SCAN_eV": {"initial_state": 2.89, "screening": 0.04}, "alignment_and_images_included_in_r²SCAN_eV": 0.89, "reference_sites_in_r²SCAN": [{"share": 0.33, "neighbours": "4 Ga at 1.87 to 2.08 Å", "Bader_charge_e": -1.31, "shift_from_the_mean_eV": 0.1}, {"share": 0.33, "neighbours": "3 Ga at 1.84 to 1.94 Å", "Bader_charge_e": -1.3, "shift_from_the_mean_eV": 0.12}, {"is_this_atom's": true, "share": 0.33, "neighbours": "3 Ga at 1.84 to 1.94 Å", "Bader_charge_e": -1.3, "shift_from_the_mean_eV": -0.22}]}], "structure_in_r²SCAN": {"shape": "One S lies between the sites, with 2 O at 1.59 Å, 1 Zn at 2.31 Å and 1 Ga at 2.45 Å. One Zn lies between the sites, with 4 O at 1.86 to 2.23 Å and 1 S at 2.31 Å. A 6-fold site of Ga is empty, 1.24 Å from the S and 1.10 Å from the Zn. A 4-fold site of O is empty, 1.51 Å from the S and 2.62 Å from the Zn. The two empty sites are 2.01 Å apart. Those two atoms are 2.31 Å apart. The empty site of Ga is of kind 2 of 2, which has 6 O at 1.94 to 2.08 Å in the perfect crystal. The empty site of O is of kind 1 of 3, which has 4 Ga at 1.87 to 2.07 Å in the perfect crystal.", "largest_force_eV_per_Å": 0.02, "triplet_above_the_closed_shell_at_this_structure_and_k_point_eV": 3.07, "nearest_and_most_shifted_atoms": {"columns": "atom, x, y and z (Å from the defect's middle), Bader charge (e), and initial-state shift (eV; Ga 2p, O 1s, S 2p and Zn 2p) from its own site in the perfect crystal, or for one of the defect's own atoms from its reference", "rows": ["S1 0.529 0.004 -0.823 +1.25 +5.42", "Zn2 -1.292 -0.005 0.589 +1.26 +2.84", "O3 0.043 1.317 -1.571 -1.28 +2.87", "O4 0.051 -1.319 -1.565 -1.28 +2.89", "O5 -2.587 0.003 -0.749 -1.27 +0.78", "O6 -0.746 -1.712 1.357 -1.29 +1.30", "O7 -0.763 1.710 1.353 -1.29 +1.29", "O8 -2.936 -0.006 2.093 -1.30 +1.47", "Ga9 2.954 -0.009 -1.167 +1.79 +1.35", "Ga10 1.096 1.695 2.045 +1.95 +1.34", "Ga11 1.111 -1.704 2.060 +1.95 +1.33", "O12 0.815 0.000 2.918 -1.28 +1.56", "O13 2.293 -0.015 -2.843 -1.27 +0.86", "Ga14 -2.153 -1.618 2.643 +1.90 +1.08", "Ga15 -2.174 1.615 2.638 +1.90 +1.06", "O16 2.992 1.512 2.134 -1.29 +1.03"]}, "references": {"S_O(0)": "One S lies 0.43 Å from a 3-fold site of O, with 3 Ga at 2.18 to 2.28 Å. The site of O that holds S is of kind 3 of 3, which has 3 Ga at 1.84 to 1.94 Å in the perfect crystal.", "Zn_Ga(-1)": "One Zn lies on a 6-fold site of Ga, with 6 O at 2.00 to 2.21 Å. The site of Ga that holds Zn is of kind 2 of 2, which has 6 O at 1.94 to 2.07 Å in the perfect crystal."}, "primitive_cell_Å": ["0.0000 3.0398 0.0000", "-1.3888 0.0000 5.6410", "6.1283 -1.5199 0.0022"], "supercell_matrix": [[-2, -2, -1], [-4, 1, 0], [1, -1, -2]], "nearest_image_Å": 12.6}, "run_times": ["r²SCAN relaxation in VASP, with core levels and a triplet's single point, 3 runs (170 atoms): 1,319 to 1,948 s each on 16 vCPUs (AMD EPYC).", "r²SCAN relaxation of the perfect cell in VASP, with core levels (170 atoms): 1,010 s on 16 vCPUs (AMD EPYC).", "r²SCAN single point in VASP, and its Bader charges in critic2, 4 runs (170 atoms): 604 to 824 s each on 16 vCPUs (AMD EPYC, Intel Xeon).", "r²SCAN single points without a core hole and with each, in VASP, from a semilocal warm-up, 4 runs (170 atoms): 945 to 3,083 s each on 16 vCPUs (AMD EPYC, Intel Xeon).", "HSE06 single point without a core hole, in VASP, from a semilocal warm-up, 4 runs (170 atoms): 2,408 to 3,425 s each on 16 vCPUs (AMD EPYC, Intel Xeon).", "HSE06 single point with a core hole, in VASP, from a semilocal warm-up, 8 runs (170 atoms): 2,647 to 4,171 s each on 16 vCPUs (AMD EPYC, Intel Xeon).", "PBEsol single points without a core hole and with each, in VASP, from a semilocal warm-up, 4 runs (170 atoms): 742 to 834 s each on 16 vCPUs (AMD EPYC, Intel Xeon).", "PBEsol single point without a core hole, in VASP, from a semilocal warm-up (170 atoms): 371 s on 16 vCPUs (AMD EPYC)."]}